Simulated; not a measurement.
{"formula": "Sr3Pt2Ga4", "space_group": "C2/m", "property": "Bader charges", "method": {"name": "r²SCAN, with Bader's analysis of the density", "program": "our DFT code", "known_error": "In our tests on over 100 crystals, our DFT code's and VASP's mean charges of an element differed by 0.01 e in the median, and by about 0.3 e at most, in perchlorates, where our DFT code's match a calculation with all the electrons."}, "notes": ["Sites are numbered by element in the order of the structure's list, and are given only where an element's atoms differ by 0.05 e or more.", "A Bader charge is not an oxidation state: in a salt it's usually smaller, and in an alloy it also counts how the atoms share the space.", "Our own script averages the atoms' charges, and gives any maximum of the density on a bond between two like atoms of a non-metal or metalloid to those atoms.", "Electrons between the atoms, as in an electride, count as an atom's unless the density has a maximum there.", "The values leave out spin–orbit coupling."], "values": {"mean_charges_e": {"Sr": 1.4, "Pt": -1.49, "Ga": -0.31}, "charges_of_unlike_sites_e": {"Ga1": -0.18, "Ga2": -0.44}, "mean_basin_volumes_Å3": {"Sr": 19.6, "Pt": 32.7, "Ga": 24.3}}, "structure": {"cell": {"a": 11.84, "b": 4.309, "c": 8.829, "beta": 100.39}, "sites": [["Sr", "2a", 0, 0, 0], ["Sr", "4i", 0.3293, 0, 0.3391], ["Pt", "4i", 0.3872, 0, 0.7235], ["Ga", "4i", 0.0529, 0, 0.3804], ["Ga", "4i", 0.2755, 0, 0.9397]], "relaxed_in": "r²SCAN", "starting_structure": "a calculated one from the Alexandria database"}, "ground_state": {"method": "r²SCAN", "program": "our DFT code", "energy_above_hull_meV_per_atom": 44, "magnetic_order": "none"}, "notes_on_the_results": {"notes": ["The remaining notes are on the crystal's structure and ground state.", "Another structure of this formula, one from Alexandria in space group C2/m too but with its atoms arranged differently, lies 6 meV per atom below the crystal."]}, "run_times": {"this_property": ["Our DFT code, r²SCAN single point with Bader charges (9 atoms, 450 k-points): 15 s on 16 vCPUs (AMD EPYC)."]}}